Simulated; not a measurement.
{"formula": "MoCrIr2", "space_group": "P4/mmm", "property": "electric field gradients and quadrupole couplings", "method": {"name": "r²SCAN", "program": "dft", "known_error": "These runs use the DFT code's usual PAW data, as the ground state did."}, "notes": ["The gradients are for atoms at rest. Vzz is the tensor's principal value of largest size. A coupling is the size of eQVzz/h, for the isotope's tabulated quadrupole moment Q (Stone, IAEA, INDC(NDS)-0833, 2021).", "Spin–orbit coupling is left out, which can move the gradients at and beside Ir. In our tests it moved some heavy elements' by next to nothing, and Bi's in Bi₂Se₃ by over half.", "The gradients are those of the magnetic state, whose order, uneven filling of the orbitals or slight distortion can give a site a gradient or an asymmetry that the structure's symmetry forbids. Where it makes a site's atoms differ, the largest is given. An NQR line leaves out the hyperfine field of that order, which would split it.", "The remaining notes are on the crystal's structure and ground state.", "r²SCAN puts the magnetic metals Cr, Fe and Co too low in energy beside many of their compounds, so one that has been made can seem unstable, most of all where that element is among its competing phases.", "r²SCAN can give a metal moments that are too large, or that the real one lacks, and can choose the wrong order."], "caution": "Some of these results are doubtful; see the notes after them.", "structure": {"cell": {"a": 2.748, "c": 7.539}, "sites": [["Mo", "1a", 0, 0, 0], ["Cr", "1b", 0, 0, 0.5], ["Ir", "2h", 0.5, 0.5, 0.2538]], "relaxed_in": "r²SCAN", "starting_structure": "a calculated one from the Alexandria database"}, "values": {"sites": {"Mo": {"Vzz_1e21_V_per_m2": 0.36, "asymmetry": 0.0, "isotope": "95Mo", "quadrupole_coupling_size_MHz": 0.191, "highest_NQR_line_MHz": 0.057}, "Cr": {"Vzz_1e21_V_per_m2": -1.06, "asymmetry": 0.0, "isotope": "53Cr", "quadrupole_coupling_size_MHz": 3.85, "highest_NQR_line_MHz": 1.93}, "Ir": {"Vzz_1e21_V_per_m2": 7.87, "asymmetry": 0.0, "Vzz_axis": "along c", "isotope": "191Ir", "quadrupole_coupling_size_MHz": 155, "highest_NQR_line_MHz": 77.7}}}, "ground_state": {"method": "r²SCAN", "program": "dft", "energy_above_hull_meV_per_atom": 28, "magnetic_order": "antiferromagnetic"}, "notes_on_the_results": {"notes": ["By Löwdin's projections in the DFT code, Ir's d orbitals hold 7.90 electrons, and dxy + dx²−y² − (dxz + dyz)/2 − dz² is −0.02, with z along the axis of Vzz. These counts move charge from anions to cations, so they compare only between sites with like neighbours, and to about 0.03 electron. A positive imbalance makes Vzz more positive, but uneven p orbitals, which aren't counted, often outweigh it.", "The gradient at Ir is less sure than the known error says.", "At Mo and Cr, a coarser mesh of k-points may change the gradient by up to a quarter, or by 0.04 × 10²¹ V/m² where it is small."]}, "run_times": {"this_property": ["r²SCAN single point with electric field gradients (8 atoms, 3,388 k-points, spin-polarised): 98 s on 16 vCPUs (Intel Xeon).", "r²SCAN single point with electric field gradients on a coarser k-mesh as a check (8 atoms, 1,536 k-points, spin-polarised): 67 s on 4 vCPUs (Intel Xeon).", "r²SCAN single point (8 atoms, 810 k-points, spin-polarised): 76 s on 4 vCPUs (Intel Xeon).", "Together these used 36 vCPU-minutes."]}}